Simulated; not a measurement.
{"formula": "LiCa2PuTe4", "space_group": "P2/m", "property": "relaxed structure and formation energy", "method": {"name": "r²SCAN+rVV10", "program": "dft", "known_error": "On compounds of Pa to Cm in our tests, with or without rVV10, it missed over 50 measured formation enthalpies by 0.07 to 0.08 eV per atom and 147 volumes by 2.2% on average."}, "notes": ["A learned potential took the relaxation's first steps, and DFT finished it. No distortion of lower symmetry was looked for, except any that an order of spins or orbitals brings, so the crystal may be unstable against one.", "The values with spin–orbit coupling rest on a further run, with no atom moved and the spins started along c. All the others leave it out. With Pa to Cm we haven't tested the coupling's effect on the formation energy against measurement, and it can differ much between functionals and between programs.", "The hull is built from a list of measured and predicted phases of these elements, in the same method. Most of those were relaxed by a learned potential and then loosely by DFT, which in a few left the potential's cell as it was.", "In our tests the cohesive energies of Th to Cm missed by up to 1 eV per atom.", "The density takes Pu's mass number as 244.", "A label such as Ca1 counts that element's sites, in the structure's order.", "The formation energy is relative to bcc Li, fcc Ca, distorted δ-Pu (not its usual form, antiferromagnetic in r²SCAN+rVV10, unlike the real metal) and trigonal Te.", "Our list of phases has no other structure of this formula, so none was compared.", "A partly filled 5f shell has several states in r²SCAN, and a calculation can end in one that is up to 0.1 eV per atom above the lowest, with another gap and another ranking of the magnetic orders.", "The moments on plutonium are the spins alone, without the orbital moment, which opposes the spin and is usually as large or larger. The real moments on plutonium, and their order, may be quite different, or they may vanish. With five 5f electrons plutonium's real moment is about 1 μB at most, and with six it is zero, so a larger spin here doesn't mean a larger real moment.", "Plutonium has no stable isotope, so this crystal is radioactive.", "Its gap is called direct or indirect in the zone of the magnetic cell, which is twice as large as the crystal's primitive cell and folds its bands.", "With moments on an open 5f shell, the gap in r²SCAN+rVV10 was typically one to two thirds of HSE06's in our tests, both without spin–orbit coupling, which may narrow them.", "r²SCAN+rVV10 can choose the wrong magnetic order, or give one to a crystal that really has none."], "structure": {"cell": {"a": 7.639, "b": 4.486, "c": 7.662, "beta": 109.13}, "sites": [["Li", "1a", 0, 0, 0], ["Ca", "1f", 0, 0.5, 0.5], ["Ca", "1g", 0.5, 0, 0.5], ["Pu", "1e", 0.5, 0.5, 0], ["Te", "2m", 0.2471, 0, 0.7563], ["Te", "2n", 0.247, 0.5, 0.2442]], "relaxed_in": "r²SCAN+rVV10", "before_relaxation": {"source": "a calculated one from the Alexandria database", "space_group": "P2/m", "cell": {"a": 7.685, "b": 4.483, "c": 7.695, "beta": 109.15}, "sites": [["Li", "1a", 0, 0, 0], ["Ca", "1f", 0, 0.5, 0.5], ["Ca", "1g", 0.5, 0, 0.5], ["Pu", "1e", 0.5, 0.5, 0], ["Te", "2m", 0.2492, 0, 0.7587], ["Te", "2n", 0.2461, 0.5, 0.2419]]}}, "values": {"formation_energy_eV_per_atom": -1.597, "energy_above_hull_meV_per_atom": 30, "cohesive_energy_eV_per_atom": 4.07, "band_gap_eV": 0.54, "gap_is_direct": false, "least_direct_gap_eV": 0.72, "density_g_per_cm3": 5.63, "volume_Å3_per_atom": 31.0, "magnetic_order": "antiferromagnetic", "kind_of_order_is_decided_in_this_method": true, "net_moment_μB_per_formula_unit": 0.0, "formation_energy_with_spin_orbit_eV_per_atom": -1.581, "band_gap_with_spin_orbit_eV": 0.59, "dimensions_of_bonding": 3, "is_polar": false, "nearest_neighbours_Å": {"Li–Te": 3.06, "Pu–Te": 3.1, "Ca–Te": 3.13}, "neighbours": {"Li": "6 Te (2 at 3.06 and 4 at 3.13 Å) [LiTe₆ octahedron]", "Ca1": "6 Te (2 at 3.13 and 4 at 3.17 Å) [CaTe₆ octahedron]", "Ca2": "6 Te (2 at 3.17 and 4 at 3.18 Å) [CaTe₆ octahedron]", "Pu": "6 Te (2 at 3.10 and 4 at 3.14 Å) [PuTe₆ octahedron]", "Te1": "1 Li at 3.06 Å, 2 Pu at 3.14 Å and 3 Ca at 3.17 Å", "Te2": "1 Pu at 3.10 Å, 2 Li at 3.13 Å and 3 Ca (1 at 3.13 and 2 at 3.18 Å)"}, "lowest_mixture_of_other_formulas": [{"formula": "CaTe", "space_group": "Fm-3m", "share_of_atoms": 0.5, "formation_energy_eV_per_atom": -1.927, "structure_is_from": "the Materials Project"}, {"formula": "Pu2Te3", "space_group": "Pnma", "share_of_atoms": 0.312, "formation_energy_eV_per_atom": -1.416, "structure_is_by_analogy": true}, {"formula": "Li2Te", "space_group": "Fm-3m", "share_of_atoms": 0.188, "formation_energy_eV_per_atom": -1.178, "structure_is_from": "the Materials Project"}], "energy_above_that_mixture_meV_per_atom": 30}, "notes_on_the_results": {"notes": ["Through its 6 Te, Li shares edges with 2 Li, 6 Ca and 4 Pu, and corners with 6 Ca. Through its 6 Te, Ca1 shares edges with 4 Li, 6 Ca and 2 Pu, and corners with 6 Pu. Through its 6 Te, Ca2 shares edges with 2 Li, 6 Ca and 4 Pu, and corners with 6 Li. Through its 6 Te, Pu shares edges with 4 Li, 6 Ca and 2 Pu, and corners with 6 Ca.", "Spin–orbit coupling changes the gap by at most a third, and on average narrows the direct gaps by under a third of the least one, so the bands are taken not to be inverted by it."]}, "run_times": {"relaxation_and_ground_state": ["The learned potential PET-OMat, first guess at the structure, which DFT may not use (8 atoms): 8 s on 4 vCPUs (AMD EPYC).", "r²SCAN+rVV10 single point, 6 runs (8 atoms, spin-polarised): from 94 s (54 k-points, light settings) to 3.5 min (72 k-points, light settings) on 4 vCPUs (Intel Xeon), summing to 14 min.", "r²SCAN+rVV10 single point, 10 runs (spin-polarised): from 29 s (16 atoms, 24 k-points, light settings) to 1.9 min (16 atoms, 72 k-points) on 16 vCPUs, summing to 9.3 min.", "r²SCAN+rVV10 relaxation (8 atoms, 80 k-points, spin-polarised, 6 steps): 4.0 min on 16 vCPUs (Intel Xeon).", "r²SCAN+rVV10 single point with band energies, 4 runs (16 atoms, spin-polarised): from 67 s (72 k-points, bands at 43 k-points) to 6.6 min (3×3×3 k-mesh, bands at 12 k-points) on 16 vCPUs, summing to 11 min.", "r²SCAN+rVV10+SOC single point with band energies, 2 runs (16 atoms, 3×3×3 k-mesh): 20 min (bands at 12 k-points) and 48 min (with a search for the band edges over many further k-points) on 16 vCPUs (Intel Xeon).", "Together these used 26 vCPU-hours."]}}